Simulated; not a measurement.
{"formula": "CdAsCl", "space_group": "P2_1/m", "property": "relaxed structure and formation energy", "method": {"name": "r²SCAN+rVV10", "program": "dft", "known_error": "On layered crystals in our tests, it missed measured formation enthalpies by 0.08 eV per atom and volumes by 1.9% on average. Its competing phases and elements may have used any of our builds. Put on one zero, their energies agreed within 0.13 meV per atom in nine of ten, but about one magnetic run in fifty ended in another state."}, "notes": ["A learned potential took the relaxation's first steps, and DFT finished it. No distortion of lower symmetry was looked for, except any that an order of spins or orbitals brings, so the crystal may be unstable against one.", "The hull is built from a list of measured and predicted phases of these elements, in the same method. Most of those were relaxed by a learned potential and then loosely by DFT, which in a few left the potential's cell as it was.", "The formation energy is relative to hcp Cd, grey As and Cl₂ molecules.", "Our list of phases has no other structure of this formula, so none was compared."], "caution": "Some of these results are doubtful; see the notes after them.", "values": {"formation_energy_eV_per_atom": -0.704, "energy_above_hull_meV_per_atom": 77, "cohesive_energy_eV_per_atom": 2.6, "band_gap_eV": 0.33, "gap_is_direct": false, "least_direct_gap_eV": 0.68, "density_g_per_cm3": 5.01, "volume_Å3_per_atom": 24.59, "magnetic_order": "none", "dimensions_of_bonding": 2, "is_polar": false, "nearest_neighbours_Å": {"As–As": 2.49, "Cd–Cl": 2.55}, "neighbours": {"Cd": "3 Cl (2 at 2.55 and 1 at 3.05 Å) and 2 As at 2.59 and 2.85 Å", "As": "2 As at 2.49 Å and 2 Cd at 2.59 and 2.85 Å", "Cl": "3 Cd (2 at 2.55 and 1 at 3.05 Å, the nearest two 97° apart)"}, "shortest_distances_of_other_pairs_Å": {"Cd–Cd": 3.81}, "lowest_mixture_of_other_formulas": [{"formula": "CdAs2", "space_group": "I4_122", "share_of_atoms": 0.5, "formation_energy_eV_per_atom": -0.132, "structure_is_from": "the Materials Project"}, {"formula": "CdCl2", "space_group": "R-3m", "share_of_atoms": 0.5, "formation_energy_eV_per_atom": -1.429, "structure_is_from": "the Materials Project"}], "energy_above_that_mixture_meV_per_atom": 77}, "structure": {"cell": {"a": 4.562, "b": 3.813, "c": 8.524, "beta": 95.67}, "sites": [["Cd", "2e", -0.0489, 0.25, 0.2627], ["As", "2e", 0.4538, 0.25, 0.0884], ["Cl", "2e", 0.7596, 0.25, 0.5961]], "relaxed_in": "r²SCAN+rVV10", "before_relaxation": {"source": "a calculated one from the Alexandria database", "space_group": "P2_1/m", "cell": {"a": 4.691, "b": 3.844, "c": 10.441, "beta": 102.69}, "sites": [["Cd", "2e", 0.0997, 0.25, 0.2094], ["As", "2e", 0.5368, 0.25, 0.0791], ["Cl", "2e", 0.8137, 0.25, 0.6302]]}}, "notes_on_the_results": {"notes": ["With a gap as narrow as this crystal's, r²SCAN+rVV10 can put the wrong valley lowest, as it does in Ge.", "The crystal's relaxation moved far from the starting structure.", "Through its 2 As and 3 Cl, Cd shares edges with 2 Cd, and corners with 4 Cd (Cd–Cl/As–Cd 97 to 114°).", "The strongest bonds, judged by their lengths, form layers, and the shortest contact between those is Cd–Cl at 3.05 Å.", "No moments survive from a start with parallel spins.", "The band gap is indirect, from Γ to a point near k = (0.07, 0, −0.51). The least direct gap lies at the zone-boundary point k = (0, 0, 0.5). Here k is in the reciprocal axes of the conventional cell.", "In r²SCAN+rVV10, a gap as narrow as this crystal's is often half the real one, or less."]}, "run_times": {"relaxation_and_ground_state": ["The learned potential PET-MAD, first guess at the structure, which DFT may not use (6 atoms): 6 s on 4 vCPUs (AMD EPYC).", "r²SCAN+rVV10 single point, 4 runs (6 atoms): from 10 s (105 k-points, light settings) to 15 s (256 k-points) on 4 vCPUs (Intel Xeon), summing to 53 s.", "r²SCAN+rVV10 relaxation, 3 runs (6 atoms): from 10 s (128 k-points, 5 steps) to 23 s (112 k-points, 17 steps) on 16 vCPUs (Intel Xeon), summing to 50 s.", "r²SCAN+rVV10 single point with band energies (6 atoms, 144 k-points, bands at 257 k-points): 11 s on 16 vCPUs (Intel Xeon).", "r²SCAN+rVV10 single point with band energies, 2 runs (6 atoms, 144 k-points): 14 s (bands at 20 k-points) and 17 s (bands at 32 k-points) on 4 vCPUs (Intel Xeon).", "Together these used 22 vCPU-minutes."]}}